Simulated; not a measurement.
{"material": "amorphous Si₄₁N₃₀C₂₉ at 2.625 g/cm³", "family": "covalent amorphous films", "design": {"base": "Si", "second": "C", "second_percent": 29, "third": "N", "third_percent": 30, "fourth": null, "fourth_percent": 0, "packing": 91}, "nominal_atomic_percent": {"C": 29.0, "N": 30.0, "Si": 41.0}, "method": "Learned potentials (NEPs) cooled 6 melts of about 100 atoms (starting temperature 3600 to 4400 K) at 7.9 to 35 K/ps, at the design's density. Of several coolings of each, the amorphous one of lowest energy was annealed by the learned potential PET-MAD. The amorphous ones were 6 from NEP89. r²SCAN+rVV10 then relaxed each glass's atoms at 0 K. Springs hindered gas molecules from forming while it was hot, and where there is Si they also hinder any O from bonding to C or H. The density is an input. So fast a quench leaves far more dangling bonds than a real film has, and the composition may really crystallise or unmix. VASP then calculated the cells in r²SCAN+rVV10 at one k-point, without spin. A cell counts as relaxed if no force is over 0.15 eV/Å. A learned potential proposes how the ions follow a strain or a field, and directions in which it slides are pinned. That can leave one cell's modulus a fifth too high. The moduli are Voigt's averages, an upper bound. Neighbours are counted within 0.4 Å of the sum of their covalent radii but not across four-membered rings, and their means are over the atoms other than hydrogen. The mean bond length averages each kind of bond's median, and leaves out bonds to hydrogen. The formation energy is from the elements' crystals and molecules, whose runs had their own cutoff and k-meshes, with no correction. The electrons' responses are plain r²SCAN's. The spectrum is of independent electrons on a finer mesh, with the empty bands raised by HSE06's shift. The index is at 633 nm, from ε∞ in a finite field, with that spectrum's dispersion. A defect's absorption can pull a cell's index below √ε∞.", "check_against_measurements": {"summary": "Against measurements on deposited films, at their measured densities, this method's mean error, and its root-mean-square error in a change, were: Young's modulus 15% high and 31% (9 cases, and 4 with no value); index 31% high and 76% (10 cases, and 7 with no value); dielectric constant κ 4% low and 23% (13 cases, and 1 with no value). Over amorphous materials of all sorts, they were 1% high and 2% for 50 bond lengths, and 1% high and 13% for 53 coordination numbers. The index did no better than predicting no change. No formation energy or thermal conductivity was compared.", "properties": {"Young's modulus": {"bar": "missed, with an error in a change of 31%, against a bar of 22% and 143% for predicting no change", "least_change_taken_as_resolved": "37%"}, "dielectric constant κ": {"bar": "missed, with an error in a change of 23%, against a bar of 15% and 40% for predicting no change", "least_change_taken_as_resolved": "27%"}, "mean bond length": {"bar": "missed, with an error in a change of 2.7% among films, against a bar of 2% and 22% for predicting no change", "least_change_taken_as_resolved": "4%"}, "mean coordination number": {"bar": "missed, with an error in a change of 13% (15% among films), against a bar of 10% and 69% for predicting no change", "least_change_taken_as_resolved": "17%"}}, "failed": {"refractive index": "an error in a change of 76%, against a bar of 3.5% and 18% for predicting no change"}}, "density_g_per_cm3": {"mean": 2.625, "standard_error": 0.0, "cells": 6}, "youngs_modulus_gpa": {"mean": 223.109, "standard_error": 2.352, "cells": 6}, "mean_coordination": {"mean": 3.463, "standard_error": 0.014, "cells": 6}, "mean_bond_length_angstrom": {"mean": 1.798, "standard_error": 0.003, "cells": 6}, "formation_energy_ev_per_atom": {"mean": -0.296, "standard_error": 0.006, "cells": 6}, "pressure_gpa": {"mean": -6.981, "standard_error": 0.542, "cells": 6}, "reuss_lower_bound_on_youngs_modulus_gpa": 218.312, "neighbours": {"C": {"C": {"number": 1.057, "median_distance_angstrom": 1.396}, "N": {"number": 0.034, "median_distance_angstrom": 1.466}, "Si": {"number": 2.149, "median_distance_angstrom": 1.901}}, "N": {"C": {"number": 0.033, "median_distance_angstrom": 1.466}, "Si": {"number": 2.989, "median_distance_angstrom": 1.766}}, "Si": {"C": {"number": 1.52, "median_distance_angstrom": 1.901}, "N": {"number": 2.187, "median_distance_angstrom": 1.766}, "Si": {"number": 0.236, "median_distance_angstrom": 2.399}}}, "notes_on_the_results": {"remarks": ["Cell 1 gave no response to a field. Its gap in r²SCAN is under 0.25 eV, which is too narrow for a finite field.", "Cell 3 gave no response to a field. Its gap in r²SCAN is under 0.25 eV, which is too narrow for a finite field.", "Cell 4 gave no response to a field. Its gap in r²SCAN is under 0.25 eV, which is too narrow for a finite field.", "HSE06's highest filled and lowest empty levels at Γ, which may be a defect's, lie 0.34, 1.80, 0.30, 0.29 eV apart in the cells. It puts the six levels on each side of the gap 0.61 eV further apart, on average, than r²SCAN does."]}, "run_times": ["melt and quenches on learned NEPs in LAMMPS, and an anneal on PET-MAD-S 1.6, 6 runs (100 atoms): 2,504 to 2,567 s each on 4 vCPUs (Intel Xeon).", "r²SCAN+rVV10 relaxation in VASP, 6 runs (100 atoms): 392 to 2,098 s each on 16 vCPUs (AMD EPYC, Intel Xeon).", "r²SCAN response to a field in VASP, with no result, 3 runs: 55 to 81 s each on 16 vCPUs (AMD EPYC, Intel Xeon).", "r²SCAN+rVV10 elastic constants in VASP, 6 runs (100 atoms): 681 to 1,003 s each on 16 vCPUs (AMD EPYC, Intel Xeon).", "HSE06 levels in VASP, 4 runs (100 atoms): 83 to 615 s each on 16 vCPUs (Intel Xeon).", "r²SCAN optical spectrum in VASP, 4 runs (100 atoms): 506 to 806 s each on 16 vCPUs (AMD EPYC, Intel Xeon).", "r²SCAN response to a field in VASP (100 atoms): 2,026 s on 16 vCPUs (AMD EPYC).", "r²SCAN+rVV10 force constants in VASP (100 atoms): 851 s on 16 vCPUs (AMD EPYC)."]}